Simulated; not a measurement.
{"material": "amorphous Ga₀.₆Ge₀.₄O₁.₇ on 4H-SiC", "family": "amorphous insulators on GaN and silicon carbide", "design": {"channel": "4H-SiC", "host": "Ga", "guest": "Ge", "share": 0.4, "nitrogen": 0}, "what": "one periodic stack of amorphous Ga₀.₆Ge₀.₄O₁.₇ and 4H-SiC(0001), with two interfaces", "formula": "Ga24C120Ge16H24O80Si120", "method": "Quenched from the melt with the learned potential PET-MAD, and partly relaxed in r²SCAN with the channel's inner planes held. The barriers use this stack's line-up, HSE06 edges for the channel, and dielectric-dependent PBE0 edges for the vibrating glass. The channel is two mirrored halves, whose backs are capped with hydrogen and face each other across a gap.", "check_against_measurements": {"summary": "Barriers for holes were compared with 18 photoemission values from three groups, mostly of simple oxides on GaN. A change of insulator within one group's values was 0.63 eV off, against 1.03 eV for predicting no change, but among the metal oxides alone it was hardly better than predicting no change. Barriers for electrons failed the same check (1.6 eV off, no better than no change), and oxynitrides, the interface's own dipole and the other properties are unchecked.", "properties": {"barrier for holes": {"bar": "missed, with an error in a change of 0.63 eV, where 0.5 was allowed and predicting no change gives 1.03", "least_change_taken_as_resolved": "0.65 eV"}}, "failed": {"barrier for electrons": "an error in a change of 1.63 eV, against a bar of 0.50 and 1.60 for predicting no change"}}, "known_limit": "Against 12 measured cases on GaN and SiC, ten of this method's conduction edges were within about 0.8 eV, as often high as low. MgO's was about 3 eV too low, and that of an oxide of Al and Ti 1.5 eV too high. So a change in the barrier for electrons between insulators was no better than predicting none.", "caveats": ["By our own rule, a cell is partly crystallised if its cations' strongest Bragg peak is over half a perfect crystal's. Glassy ones have 0.15 to 0.4 of it, and some lie between.", "The hybrid's gaps of these glasses can miss those of real films by about 2 eV either way. Silica's is 9.9 eV against a measured 8.9 (Afanas'ev and Stesmans, 2000), and MgO's barriers on GaN are 2.3 eV for holes and 0.1 for electrons, against a measured 1.2 and 2.8 (Supardan and colleagues, 2019)."], "quench_ps": 14.1, "partly_crystallised": false, "strongest_bragg_peak_of_the_cations": 0.306, "barriers_ev": {"electrons": -0.359, "holes": 2.901}, "r2scan_gap_at_one_k_point_ev": 1.772, "largest_force_left_ev_angstrom": 0.118, "structure_from_learned_potential": {"lattice_angstrom": [[9.228, 5.328, 0.0], [-9.228, 5.328, 0.0], [0.0, 0.0, 44.661]], "sites_fractional": [["Si", 0.0, 0.4968, 0.6135], ["Si", 0.1679, 0.8367, 0.6135], ["Si", 0.0015, 0.0026, 0.6142], ["Si", 0.17, 0.3346, 0.6145], ["Si", 0.3364, 0.6682, 0.6149], ["Si", 0.3424, 0.1702, 0.6164], ["Si", 0.503, 0.507, 0.6163], ["Si", 0.6688, 0.8373, 0.6129], ["Si", 0.5033, 0.0026, 0.6122], ["Si", 0.6709, 0.336, 0.6132], ["Si", 0.8415, 0.6692, 0.6144], ["Si", 0.8338, 0.168, 0.6118], ["C", 0.1675, 0.6671, 0.6008], ["C", 0.336, 0.0025, 0.6001], ["C", 0.1724, 0.1673, 0.6012], ["C", 0.3358, 0.5018, 0.6], ["C", 0.5018, 0.8348, 0.5989], ["C", 0.5039, 0.3385, 0.6012], ["C", 0.6724, 0.6705, 0.601], ["C", 0.8354, 0.0022, 0.5993], ["C", 0.6686, 0.1694, 0.5981], ["C", 0.8364, 0.5016, 0.5992], ["C", 0.0022, 0.8367, 0.5993], ["C", 0.0021, 0.3327, 0.5992], ["Si", 0.1668, 0.6665, 0.5579], ["Si", 0.3335, 0.0007, 0.5576], ["Si", 0.1683, 0.1667, 0.5582], ["Si", 0.3339, 0.5003, 0.5579], ["Si", 0.5, 0.8331, 0.5571], ["Si", 0.5001, 0.3344, 0.5582], ["Si", 0.6675, 0.667, 0.558], ["Si", 0.8336, 0.0002, 0.5571], ["Si", 0.6669, 0.1673, 0.5566], ["Si", 0.8337, 0.5003, 0.5573], ["Si", 0.0001, 0.8339, 0.5574], ["Si", 0.0005, 0.3334, 0.5572], ["C", 0.1667, 0.5, 0.5433], ["C", 0.3333, 0.8333, 0.5433], ["C", 0.1667, 1.0, 0.5433], ["C", 0.3333, 0.3333, 0.5433], ["C", 0.5, 0.6667, 0.5433], ["C", 0.5, 0.1667, 0.5433], ["C", 0.6667, 0.5, 0.5433], ["C", 0.8333, 0.8333, 0.5433], ["C", 0.6667, 1.0, 0.5433], ["C", 0.8333, 0.3333, 0.5433], ["C", 0.0, 0.6667, 0.5433], ["C", 0.0, 0.1667, 0.5433], ["Si", 0.1667, 0.5, 0.5009], ["Si", 0.3333, 0.8333, 0.5009], ["Si", 0.1667, 1.0, 0.5009], ["Si", 0.3333, 0.3333, 0.5009], ["Si", 0.5, 0.6667, 0.5009], ["Si", 0.5, 0.1667, 0.5009], ["Si", 0.6667, 0.5, 0.5009], ["Si", 0.8333, 0.8333, 0.5009], ["Si", 0.6667, 1.0, 0.5009], ["Si", 0.8333, 0.3333, 0.5009], ["Si", 0.0, 0.6667, 0.5009], ["Si", 0.0, 0.1667, 0.5009], ["C", 0.1667, 0.6667, 0.4867], ["C", 0.3333, 0.0, 0.4867], ["C", 0.1667, 0.1667, 0.4867], ["C", 0.3333, 0.5, 0.4867], ["C", 0.5, 0.8333, 0.4867], ["C", 0.5, 0.3333, 0.4867], ["C", 0.6667, 0.6667, 0.4867], ["C", 0.8333, 0.0, 0.4867], ["C", 0.6667, 0.1667, 0.4867], ["C", 0.8333, 0.5, 0.4867], ["C", 0.0, 0.8333, 0.4867], ["C", 0.0, 0.3333, 0.4867], ["Si", 0.1667, 0.6667, 0.4445], ["Si", 0.3333, 0.0, 0.4445], ["Si", 0.1667, 0.1667, 0.4445], ["Si", 0.3333, 0.5, 0.4445], ["Si", 0.5, 0.8333, 0.4445], ["Si", 0.5, 0.3333, 0.4445], ["Si", 0.6667, 0.6667, 0.4445], ["Si", 0.8333, 0.0, 0.4445], ["Si", 0.6667, 0.1667, 0.4445], ["Si", 0.8333, 0.5, 0.4445], ["Si", 0.0, 0.8333, 0.4445], ["Si", 0.0, 0.3333, 0.4445], ["C", 1.0, 0.5, 0.4305], ["C", 0.1667, 0.8333, 0.4305], ["C", 0.0, 0.0, 0.4305], ["C", 0.1667, 0.3333, 0.4305], ["C", 0.3333, 0.6667, 0.4305], ["C", 0.3333, 0.1667, 0.4305], ["C", 0.5, 0.5, 0.4305], ["C", 0.6667, 0.8333, 0.4305], ["C", 0.5, 1.0, 0.4305], ["C", 0.6667, 0.3333, 0.4305], ["C", 0.8333, 0.6667, 0.4305], ["C", 0.8333, 0.1667, 0.4305], ["Si", 1.0, 0.5, 0.3881], ["Si", 0.1667, 0.8333, 0.3881], ["Si", 0.0, 0.0, 0.3881], ["Si", 0.1667, 0.3333, 0.3881], ["Si", 0.3333, 0.6667, 0.3881], ["Si", 0.3333, 0.1667, 0.3881], ["Si", 0.5, 0.5, 0.3881], ["Si", 0.6667, 0.8333, 0.3881], ["Si", 0.5, 1.0, 0.3881], ["Si", 0.6667, 0.3333, 0.3881], ["Si", 0.8333, 0.6667, 0.3881], ["Si", 0.8333, 0.1667, 0.3881], ["C", 0.1667, 0.6667, 0.374], ["C", 0.3333, 0.0, 0.374], ["C", 0.1667, 0.1667, 0.374], ["C", 0.3333, 0.5, 0.374], ["C", 0.5, 0.8333, 0.374], ["C", 0.5, 0.3333, 0.374], ["C", 0.6667, 0.6667, 0.374], ["C", 0.8333, 0.0, 0.374], ["C", 0.6667, 0.1667, 0.374], ["C", 0.8333, 0.5, 0.374], ["C", 0.0, 0.8333, 0.374], ["C", 0.0, 0.3333, 0.374], ["H", 0.1667, 0.6667, 0.35], ["H", 0.3333, 0.0, 0.35], ["H", 0.1667, 0.1667, 0.35], ["H", 0.3333, 0.5, 0.35], ["H", 0.5, 0.8333, 0.35], ["H", 0.5, 0.3333, 0.35], ["H", 0.6667, 0.6667, 0.35], ["H", 0.8333, 0.0, 0.35], ["H", 0.6667, 0.1667, 0.35], ["H", 0.8333, 0.5, 0.35], ["H", 0.0, 0.8333, 0.35], ["H", 0.0, 0.3333, 0.35], ["Si", 0.9977, 0.5014, 0.0001], ["Si", 0.167, 0.8363, 0.0003], ["Si", 0.0047, 0.0064, 0.9994], ["Si", 0.1716, 0.34, 0.0008], ["Si", 0.3366, 0.6734, 0.9998], ["Si", 0.3352, 0.1693, 0.0001], ["Si", 0.5047, 0.5057, 0.9993], ["Si", 0.6673, 0.8347, 0.9985], ["Si", 0.5013, 0.004, 0.0001], ["Si", 0.6666, 0.3343, 0.0013], ["Si", 0.8323, 0.6685, 0.9993], ["Si", 0.8383, 0.1713, 0.9995], ["C", 0.1667, 0.6687, 0.0134], ["C", 0.3339, 0.0021, 0.0144], ["C", 0.1701, 0.1706, 0.0144], ["C", 0.3385, 0.5068, 0.0136], ["C", 0.5026, 0.8385, 0.014], ["C", 0.5006, 0.3363, 0.0137], ["C", 0.6688, 0.6699, 0.0141], ["C", 0.8356, 0.0028, 0.0127], ["C", 0.6696, 0.1686, 0.0138], ["C", 0.8322, 0.5021, 0.0145], ["C", 0.0002, 0.8363, 0.0132], ["C", 0.0019, 0.3372, 0.0144], ["Si", 0.1667, 0.6669, 0.0561], ["Si", 0.3332, 0.0001, 0.0564], ["Si", 0.1672, 0.167, 0.0564], ["Si", 0.3347, 0.5016, 0.0561], ["Si", 0.5006, 0.8343, 0.0561], ["Si", 0.4999, 0.3341, 0.0563], ["Si", 0.667, 0.6672, 0.0561], ["Si", 0.8336, 0.0004, 0.0557], ["Si", 0.6674, 0.1667, 0.0563], ["Si", 0.8329, 0.5004, 0.0564], ["Si", 0.9998, 0.8339, 0.056], ["Si", 0.0001, 0.3339, 0.0564], ["C", 0.1667, 0.5, 0.0704], ["C", 0.3333, 0.8333, 0.0704], ["C", 0.1667, 1.0, 0.0704], ["C", 0.3333, 0.3333, 0.0704], ["C", 0.5, 0.6667, 0.0704], ["C", 0.5, 0.1667, 0.0704], ["C", 0.6667, 0.5, 0.0704], ["C", 0.8333, 0.8333, 0.0704], ["C", 0.6667, 1.0, 0.0704], ["C", 0.8333, 0.3333, 0.0704], ["C", 0.0, 0.6667, 0.0704], ["C", 0.0, 0.1667, 0.0704], ["Si", 0.1667, 0.5, 0.1128], ["Si", 0.3333, 0.8333, 0.1128], ["Si", 0.1667, 1.0, 0.1128], ["Si", 0.3333, 0.3333, 0.1128], ["Si", 0.5, 0.6667, 0.1128], ["Si", 0.5, 0.1667, 0.1128], ["Si", 0.6667, 0.5, 0.1128], ["Si", 0.8333, 0.8333, 0.1128], ["Si", 0.6667, 1.0, 0.1128], ["Si", 0.8333, 0.3333, 0.1128], ["Si", 0.0, 0.6667, 0.1128], ["Si", 0.0, 0.1667, 0.1128], ["C", 0.1667, 0.6667, 0.1269], ["C", 0.3333, 0.0, 0.1269], ["C", 0.1667, 0.1667, 0.1269], ["C", 0.3333, 0.5, 0.1269], ["C", 0.5, 0.8333, 0.1269], ["C", 0.5, 0.3333, 0.1269], ["C", 0.6667, 0.6667, 0.1269], ["C", 0.8333, 0.0, 0.1269], ["C", 0.6667, 0.1667, 0.1269], ["C", 0.8333, 0.5, 0.1269], ["C", 0.0, 0.8333, 0.1269], ["C", 0.0, 0.3333, 0.1269], ["Si", 0.1667, 0.6667, 0.1691], ["Si", 0.3333, 0.0, 0.1691], ["Si", 0.1667, 0.1667, 0.1691], ["Si", 0.3333, 0.5, 0.1691], ["Si", 0.5, 0.8333, 0.1691], ["Si", 0.5, 0.3333, 0.1691], ["Si", 0.6667, 0.6667, 0.1691], ["Si", 0.8333, 0.0, 0.1691], ["Si", 0.6667, 0.1667, 0.1691], ["Si", 0.8333, 0.5, 0.1691], ["Si", 0.0, 0.8333, 0.1691], ["Si", 0.0, 0.3333, 0.1691], ["C", 1.0, 0.5, 0.1831], ["C", 0.1667, 0.8333, 0.1831], ["C", 0.0, 0.0, 0.1831], ["C", 0.1667, 0.3333, 0.1831], ["C", 0.3333, 0.6667, 0.1831], ["C", 0.3333, 0.1667, 0.1831], ["C", 0.5, 0.5, 0.1831], ["C", 0.6667, 0.8333, 0.1831], ["C", 0.5, 1.0, 0.1831], ["C", 0.6667, 0.3333, 0.1831], ["C", 0.8333, 0.6667, 0.1831], ["C", 0.8333, 0.1667, 0.1831], ["Si", 1.0, 0.5, 0.2255], ["Si", 0.1667, 0.8333, 0.2255], ["Si", 0.0, 0.0, 0.2255], ["Si", 0.1667, 0.3333, 0.2255], ["Si", 0.3333, 0.6667, 0.2255], ["Si", 0.3333, 0.1667, 0.2255], ["Si", 0.5, 0.5, 0.2255], ["Si", 0.6667, 0.8333, 0.2255], ["Si", 0.5, 1.0, 0.2255], ["Si", 0.6667, 0.3333, 0.2255], ["Si", 0.8333, 0.6667, 0.2255], ["Si", 0.8333, 0.1667, 0.2255], ["C", 0.1667, 0.6667, 0.2396], ["C", 0.3333, 0.0, 0.2396], ["C", 0.1667, 0.1667, 0.2396], ["C", 0.3333, 0.5, 0.2396], ["C", 0.5, 0.8333, 0.2396], ["C", 0.5, 0.3333, 0.2396], ["C", 0.6667, 0.6667, 0.2396], ["C", 0.8333, 0.0, 0.2396], ["C", 0.6667, 0.1667, 0.2396], ["C", 0.8333, 0.5, 0.2396], ["C", 0.0, 0.8333, 0.2396], ["C", 0.0, 0.3333, 0.2396], ["H", 0.1667, 0.6667, 0.2636], ["H", 0.3333, 0.0, 0.2636], ["H", 0.1667, 0.1667, 0.2636], ["H", 0.3333, 0.5, 0.2636], ["H", 0.5, 0.8333, 0.2636], ["H", 0.5, 0.3333, 0.2636], ["H", 0.6667, 0.6667, 0.2636], ["H", 0.8333, 0.0, 0.2636], ["H", 0.6667, 0.1667, 0.2636], ["H", 0.8333, 0.5, 0.2636], ["H", 0.0, 0.8333, 0.2636], ["H", 0.0, 0.3333, 0.2636], ["O", 0.6691, 0.1898, 0.9162], ["Ge", 0.8307, 0.3424, 0.6716], ["Ge", 0.3735, 0.8968, 0.8228], ["Ge", 0.318, 0.3633, 0.787], ["Ga", 0.6653, 0.8489, 0.7293], ["O", 0.5162, 0.0156, 0.6487], ["O", 0.1589, 0.0331, 0.8623], ["O", 0.3406, 0.0105, 0.9198], ["O", 0.1354, 0.1556, 0.9148], ["O", 0.307, 0.4115, 0.751], ["O", 0.1641, 0.3295, 0.65], ["Ga", 0.0555, 0.5214, 0.7142], ["O", 0.5255, 0.3173, 0.9142], ["O", 0.0318, 0.8461, 0.9145], ["Ge", 0.8863, 0.7601, 0.7638], ["Ga", 0.8668, 0.5609, 0.8365], ["Ga", 0.886, 0.3648, 0.7802], ["O", 0.2243, 0.5067, 0.7035], ["O", 0.866, 0.0176, 0.8124], ["Ge", 0.9957, 0.1721, 0.7926], ["O", 0.0031, 0.7147, 0.8573], ["O", 0.6588, 0.8241, 0.9626], ["O", 0.928, 0.2063, 0.7602], ["O", 0.3408, 0.1622, 0.963], ["O", 0.3334, 0.7408, 0.7437], ["Ga", 0.5569, 0.2579, 0.8164], ["O", 0.9848, 0.4769, 0.6501], ["O", 0.4777, 0.6761, 0.8572], ["O", 0.836, 0.3911, 0.8605], ["O", 0.7981, 0.9997, 0.6991], ["O", 0.3486, 0.6765, 0.6508], ["Ge", 0.9682, 0.9985, 0.6895], ["O", 0.536, 0.3311, 0.7047], ["Ga", 0.4287, 0.6654, 0.8135], ["O", 0.8578, 0.8737, 0.8696], ["O", 0.5479, 0.6461, 0.7854], ["O", 0.3157, 0.5251, 0.9137], ["O", 0.5411, 0.6606, 0.7142], ["O", 0.6754, 0.1693, 0.6928], ["O", 0.3365, 0.3519, 0.8683], ["Ga", 0.9818, 0.6661, 0.9371], ["O", 0.5177, 0.5185, 0.9623], ["Ge", 0.0182, 0.7443, 0.675], ["Ga", 0.833, 0.3397, 0.9383], ["Ga", 0.3592, 0.5848, 0.7348], ["O", 0.7348, 0.565, 0.7552], ["O", 0.5314, 0.8779, 0.8123], ["O", 0.8559, 0.1874, 0.9623], ["O", 0.0242, 0.0284, 0.9625], ["Ge", 0.6556, 0.0063, 0.6706], ["O", 0.0616, 0.7929, 0.7614], ["O", 0.5101, 0.5305, 0.6522], ["Ge", 0.0152, 0.8614, 0.8752], ["Ge", 0.8484, 0.0126, 0.8515], ["O", 0.104, 0.153, 0.7056], ["O", 0.5155, 0.2037, 0.8547], ["O", 0.1491, 0.5047, 0.8669], ["Ga", 0.3397, 0.8446, 0.7098], ["O", 0.4934, 0.012, 0.9631], ["O", 0.8181, 0.1638, 0.6492], ["O", 0.2576, 0.7232, 0.8072], ["O", 0.153, 0.6731, 0.9189], ["Ga", 0.6538, 0.2865, 0.882], ["Ge", 0.5008, 0.1639, 0.9375], ["Ga", 0.9875, 0.3598, 0.8502], ["Ge", 0.1477, 0.5162, 0.9055], ["O", 0.7012, 0.0168, 0.8657], ["O", 0.1622, 0.8464, 0.6499], ["O", 0.95, 0.3138, 0.6996], ["O", 0.6615, 0.8503, 0.6504], ["O", 0.5817, 0.604, 0.9077], ["O", 0.4282, 0.0477, 0.7989], ["O", 0.8194, 0.5014, 0.9184], ["Ga", 0.3343, 0.8377, 0.9359], ["O", 0.8614, 0.4935, 0.6986], ["O", 0.0509, 0.5058, 0.755], ["O", 0.3648, 0.0236, 0.7052], ["O", 0.8235, 0.7197, 0.8013], ["O", 0.6582, 0.3222, 0.9641], ["O", 0.6716, 0.4767, 0.8266], ["Ga", 0.0312, 0.2083, 0.9426], ["O", 0.1659, 0.1866, 0.7936], ["O", 0.0083, 0.1891, 0.8628], ["O", 0.1631, 0.8376, 0.963], ["O", 0.3653, 0.1755, 0.653], ["Ga", 0.7959, 0.1727, 0.7284], ["O", 0.9991, 0.3452, 0.9173], ["Ge", 0.1746, 0.1933, 0.8764], ["O", 0.3709, 0.8864, 0.8611], ["Ga", 0.1721, 0.0129, 0.9378], ["O", 0.7551, 0.308, 0.7468], ["O", 0.83, 0.6611, 0.9624], ["O", 0.9679, 0.8403, 0.6999], ["Ga", 0.4962, 0.6751, 0.6725], ["O", 0.9468, 0.5374, 0.8025], ["Ga", 0.1354, 0.3211, 0.6893], ["Ge", 0.427, 0.5299, 0.883], ["O", 0.5206, 0.8676, 0.695], ["O", 0.4774, 0.8181, 0.9144], ["O", 0.6798, 0.3308, 0.6501], ["Ga", 0.1125, 0.6679, 0.7788], ["O", 0.9956, 0.3212, 0.8108], ["O", 0.3031, 0.47, 0.8147], ["O", 0.1338, 0.7107, 0.6993], ["O", 0.1759, 0.3453, 0.965], ["Ga", 0.6027, 0.0393, 0.7855], ["Ga", 0.5064, 0.6866, 0.9397], ["Ga", 0.5215, 0.8652, 0.8749], ["O", 0.8629, 0.669, 0.6509], ["Ga", 0.6473, 0.4975, 0.9338], ["O", 0.9857, 0.9996, 0.6504], ["Ga", 0.7024, 0.4232, 0.7258], ["Ge", 0.4726, 0.1743, 0.6835], ["O", 0.4848, 0.3559, 0.7894], ["Ge", 0.6471, 0.5584, 0.7928], ["O", 0.9786, 0.5009, 0.9637], ["O", 0.7062, 0.2241, 0.8016], ["O", 0.8326, 0.8726, 0.7476], ["O", 0.648, 0.9992, 0.7486], ["O", 0.3485, 0.692, 0.9631]]}, "structure_after_r2scan": {"lattice_angstrom": [[9.228, 5.328, 0.0], [-9.228, 5.328, 0.0], [0.0, 0.0, 44.661]], "sites_fractional": [["Si", 0.9961, 0.4928, 0.6137], ["Si", 0.1654, 0.8342, 0.6133], ["Si", 0.998, 0.9994, 0.6139], ["Si", 0.167, 0.3315, 0.6143], ["Si", 0.3323, 0.6649, 0.6146], ["Si", 0.3378, 0.1663, 0.6156], ["Si", 0.5001, 0.5031, 0.6156], ["Si", 0.6656, 0.8337, 0.6124], ["Si", 0.4995, 0.9995, 0.6117], ["Si", 0.6668, 0.3323, 0.6128], ["Si", 0.8387, 0.666, 0.6141], ["Si", 0.8305, 0.1646, 0.6114], ["C", 0.164, 0.6642, 0.601], ["C", 0.333, 0.9995, 0.5997], ["C", 0.1687, 0.1645, 0.601], ["C", 0.3328, 0.499, 0.5999], ["C", 0.4986, 0.8319, 0.5989], ["C", 0.5004, 0.335, 0.601], ["C", 0.67, 0.6675, 0.6009], ["C", 0.8325, 0.9993, 0.5991], ["C", 0.6656, 0.1663, 0.598], ["C", 0.8332, 0.4984, 0.5993], ["C", 0.9998, 0.8343, 0.5994], ["C", 0.9995, 0.33, 0.5993], ["Si", 0.166, 0.6657, 0.5579], ["Si", 0.333, 0.0001, 0.5574], ["Si", 0.1676, 0.1661, 0.558], ["Si", 0.3333, 0.4997, 0.5578], ["Si", 0.4994, 0.8327, 0.557], ["Si", 0.4997, 0.3338, 0.558], ["Si", 0.6674, 0.6666, 0.5578], ["Si", 0.8332, 0.9997, 0.5569], ["Si", 0.6665, 0.1668, 0.5565], ["Si", 0.8332, 0.4997, 0.5573], ["Si", 0.9997, 0.8335, 0.5573], ["Si", 0.0001, 0.3329, 0.5572], ["C", 0.1667, 0.5, 0.5433], ["C", 0.3333, 0.8333, 0.5433], ["C", 0.1667, 1.0, 0.5433], ["C", 0.3333, 0.3333, 0.5433], ["C", 0.5, 0.6667, 0.5433], ["C", 0.5, 0.1667, 0.5433], ["C", 0.6667, 0.5, 0.5433], ["C", 0.8333, 0.8333, 0.5433], ["C", 0.6667, 1.0, 0.5433], ["C", 0.8333, 0.3333, 0.5433], ["C", 0.0, 0.6667, 0.5433], ["C", 0.0, 0.1667, 0.5433], ["Si", 0.1667, 0.5, 0.5009], ["Si", 0.3333, 0.8333, 0.5009], ["Si", 0.1667, 1.0, 0.5009], ["Si", 0.3333, 0.3333, 0.5009], ["Si", 0.5, 0.6667, 0.5009], ["Si", 0.5, 0.1667, 0.5009], ["Si", 0.6667, 0.5, 0.5009], ["Si", 0.8333, 0.8333, 0.5009], ["Si", 0.6667, 1.0, 0.5009], ["Si", 0.8333, 0.3333, 0.5009], ["Si", 0.0, 0.6667, 0.5009], ["Si", 0.0, 0.1667, 0.5009], ["C", 0.1667, 0.6667, 0.4867], ["C", 0.3333, 0.0, 0.4867], ["C", 0.1667, 0.1667, 0.4867], ["C", 0.3333, 0.5, 0.4867], ["C", 0.5, 0.8333, 0.4867], ["C", 0.5, 0.3333, 0.4867], ["C", 0.6667, 0.6667, 0.4867], ["C", 0.8333, 0.0, 0.4867], ["C", 0.6667, 0.1667, 0.4867], ["C", 0.8333, 0.5, 0.4867], ["C", 0.0, 0.8333, 0.4867], ["C", 0.0, 0.3333, 0.4867], ["Si", 0.1667, 0.6667, 0.4445], ["Si", 0.3333, 0.0, 0.4445], ["Si", 0.1667, 0.1667, 0.4445], ["Si", 0.3333, 0.5, 0.4445], ["Si", 0.5, 0.8333, 0.4445], ["Si", 0.5, 0.3333, 0.4445], ["Si", 0.6667, 0.6667, 0.4445], ["Si", 0.8333, 0.0, 0.4445], ["Si", 0.6667, 0.1667, 0.4445], ["Si", 0.8333, 0.5, 0.4445], ["Si", 0.0, 0.8333, 0.4445], ["Si", 0.0, 0.3333, 0.4445], ["C", 1.0, 0.5, 0.4305], ["C", 0.1667, 0.8333, 0.4305], ["C", 0.0, 0.0, 0.4305], ["C", 0.1667, 0.3333, 0.4305], ["C", 0.3333, 0.6667, 0.4305], ["C", 0.3333, 0.1667, 0.4305], ["C", 0.5, 0.5, 0.4305], ["C", 0.6667, 0.8333, 0.4305], ["C", 0.5, 1.0, 0.4305], ["C", 0.6667, 0.3333, 0.4305], ["C", 0.8333, 0.6667, 0.4305], ["C", 0.8333, 0.1667, 0.4305], ["Si", 1.0, 0.5, 0.3881], ["Si", 0.1667, 0.8333, 0.3881], ["Si", 0.0, 0.0, 0.3881], ["Si", 0.1667, 0.3333, 0.3881], ["Si", 0.3333, 0.6667, 0.3881], ["Si", 0.3333, 0.1667, 0.3881], ["Si", 0.5, 0.5, 0.3881], ["Si", 0.6667, 0.8333, 0.3881], ["Si", 0.5, 1.0, 0.3881], ["Si", 0.6667, 0.3333, 0.3881], ["Si", 0.8333, 0.6667, 0.3881], ["Si", 0.8333, 0.1667, 0.3881], ["C", 0.1667, 0.6667, 0.374], ["C", 0.3333, 0.0, 0.374], ["C", 0.1667, 0.1667, 0.374], ["C", 0.3333, 0.5, 0.374], ["C", 0.5, 0.8333, 0.374], ["C", 0.5, 0.3333, 0.374], ["C", 0.6667, 0.6667, 0.374], ["C", 0.8333, 0.0, 0.374], ["C", 0.6667, 0.1667, 0.374], ["C", 0.8333, 0.5, 0.374], ["C", 0.0, 0.8333, 0.374], ["C", 0.0, 0.3333, 0.374], ["H", 0.1667, 0.6667, 0.35], ["H", 0.3333, 0.0, 0.35], ["H", 0.1667, 0.1667, 0.35], ["H", 0.3333, 0.5, 0.35], ["H", 0.5, 0.8333, 0.35], ["H", 0.5, 0.3333, 0.35], ["H", 0.6667, 0.6667, 0.35], ["H", 0.8333, 0.0, 0.35], ["H", 0.6667, 0.1667, 0.35], ["H", 0.8333, 0.5, 0.35], ["H", 0.0, 0.8333, 0.35], ["H", 0.0, 0.3333, 0.35], ["Si", 0.9956, 0.498, 0.0003], ["Si", 0.1648, 0.8327, 0.0006], ["Si", 0.0023, 0.0028, 0.9997], ["Si", 0.1692, 0.3366, 0.0006], ["Si", 0.3344, 0.6699, 0.0], ["Si", 0.333, 0.166, 0.0003], ["Si", 0.5024, 0.5023, 0.9996], ["Si", 0.665, 0.8312, 0.9985], ["Si", 0.499, 0.0002, 0.0003], ["Si", 0.6646, 0.3315, 0.0015], ["Si", 0.8302, 0.6652, 0.9995], ["Si", 0.8361, 0.1679, 0.9998], ["C", 0.1649, 0.6657, 0.0134], ["C", 0.332, 0.9992, 0.0144], ["C", 0.1682, 0.168, 0.0143], ["C", 0.3361, 0.5035, 0.0135], ["C", 0.5008, 0.8353, 0.014], ["C", 0.4987, 0.3334, 0.0137], ["C", 0.667, 0.6672, 0.0141], ["C", 0.8333, 0.9996, 0.0127], ["C", 0.6676, 0.1659, 0.0138], ["C", 0.8306, 0.4993, 0.0145], ["C", 0.9985, 0.8335, 0.0133], ["C", 0.0003, 0.3344, 0.0144], ["Si", 0.1664, 0.6663, 0.0562], ["Si", 0.3328, 0.9995, 0.0565], ["Si", 0.1671, 0.1667, 0.0564], ["Si", 0.3342, 0.5009, 0.0561], ["Si", 0.5003, 0.8337, 0.0562], ["Si", 0.4995, 0.3336, 0.0564], ["Si", 0.6668, 0.6667, 0.0562], ["Si", 0.8332, 0.9997, 0.0558], ["Si", 0.6671, 0.1662, 0.0564], ["Si", 0.8325, 0.4998, 0.0565], ["Si", 0.9994, 0.8334, 0.0561], ["Si", 0.9999, 0.3335, 0.0564], ["C", 0.1667, 0.5, 0.0704], ["C", 0.3333, 0.8333, 0.0704], ["C", 0.1667, 1.0, 0.0704], ["C", 0.3333, 0.3333, 0.0704], ["C", 0.5, 0.6667, 0.0704], ["C", 0.5, 0.1667, 0.0704], ["C", 0.6667, 0.5, 0.0704], ["C", 0.8333, 0.8333, 0.0704], ["C", 0.6667, 1.0, 0.0704], ["C", 0.8333, 0.3333, 0.0704], ["C", 0.0, 0.6667, 0.0704], ["C", 0.0, 0.1667, 0.0704], ["Si", 0.1667, 0.5, 0.1128], ["Si", 0.3333, 0.8333, 0.1128], ["Si", 0.1667, 1.0, 0.1128], ["Si", 0.3333, 0.3333, 0.1128], ["Si", 0.5, 0.6667, 0.1128], ["Si", 0.5, 0.1667, 0.1128], ["Si", 0.6667, 0.5, 0.1128], ["Si", 0.8333, 0.8333, 0.1128], ["Si", 0.6667, 1.0, 0.1128], ["Si", 0.8333, 0.3333, 0.1128], ["Si", 0.0, 0.6667, 0.1128], ["Si", 0.0, 0.1667, 0.1128], ["C", 0.1667, 0.6667, 0.1269], ["C", 0.3333, 0.0, 0.1269], ["C", 0.1667, 0.1667, 0.1269], ["C", 0.3333, 0.5, 0.1269], ["C", 0.5, 0.8333, 0.1269], ["C", 0.5, 0.3333, 0.1269], ["C", 0.6667, 0.6667, 0.1269], ["C", 0.8333, 0.0, 0.1269], ["C", 0.6667, 0.1667, 0.1269], ["C", 0.8333, 0.5, 0.1269], ["C", 0.0, 0.8333, 0.1269], ["C", 0.0, 0.3333, 0.1269], ["Si", 0.1667, 0.6667, 0.1691], ["Si", 0.3333, 0.0, 0.1691], ["Si", 0.1667, 0.1667, 0.1691], ["Si", 0.3333, 0.5, 0.1691], ["Si", 0.5, 0.8333, 0.1691], ["Si", 0.5, 0.3333, 0.1691], ["Si", 0.6667, 0.6667, 0.1691], ["Si", 0.8333, 0.0, 0.1691], ["Si", 0.6667, 0.1667, 0.1691], ["Si", 0.8333, 0.5, 0.1691], ["Si", 0.0, 0.8333, 0.1691], ["Si", 0.0, 0.3333, 0.1691], ["C", 1.0, 0.5, 0.1831], ["C", 0.1667, 0.8333, 0.1831], ["C", 0.0, 0.0, 0.1831], ["C", 0.1667, 0.3333, 0.1831], ["C", 0.3333, 0.6667, 0.1831], ["C", 0.3333, 0.1667, 0.1831], ["C", 0.5, 0.5, 0.1831], ["C", 0.6667, 0.8333, 0.1831], ["C", 0.5, 1.0, 0.1831], ["C", 0.6667, 0.3333, 0.1831], ["C", 0.8333, 0.6667, 0.1831], ["C", 0.8333, 0.1667, 0.1831], ["Si", 1.0, 0.5, 0.2255], ["Si", 0.1667, 0.8333, 0.2255], ["Si", 0.0, 0.0, 0.2255], ["Si", 0.1667, 0.3333, 0.2255], ["Si", 0.3333, 0.6667, 0.2255], ["Si", 0.3333, 0.1667, 0.2255], ["Si", 0.5, 0.5, 0.2255], ["Si", 0.6667, 0.8333, 0.2255], ["Si", 0.5, 1.0, 0.2255], ["Si", 0.6667, 0.3333, 0.2255], ["Si", 0.8333, 0.6667, 0.2255], ["Si", 0.8333, 0.1667, 0.2255], ["C", 0.1667, 0.6667, 0.2396], ["C", 0.3333, 0.0, 0.2396], ["C", 0.1667, 0.1667, 0.2396], ["C", 0.3333, 0.5, 0.2396], ["C", 0.5, 0.8333, 0.2396], ["C", 0.5, 0.3333, 0.2396], ["C", 0.6667, 0.6667, 0.2396], ["C", 0.8333, 0.0, 0.2396], ["C", 0.6667, 0.1667, 0.2396], ["C", 0.8333, 0.5, 0.2396], ["C", 0.0, 0.8333, 0.2396], ["C", 0.0, 0.3333, 0.2396], ["H", 0.1667, 0.6667, 0.2636], ["H", 0.3333, 0.0, 0.2636], ["H", 0.1667, 0.1667, 0.2636], ["H", 0.3333, 0.5, 0.2636], ["H", 0.5, 0.8333, 0.2636], ["H", 0.5, 0.3333, 0.2636], ["H", 0.6667, 0.6667, 0.2636], ["H", 0.8333, 0.0, 0.2636], ["H", 0.6667, 0.1667, 0.2636], ["H", 0.8333, 0.5, 0.2636], ["H", 0.0, 0.8333, 0.2636], ["H", 0.0, 0.3333, 0.2636], ["O", 0.6602, 0.1771, 0.917], ["Ge", 0.8202, 0.3307, 0.671], ["Ge", 0.3437, 0.8678, 0.8227], ["Ge", 0.3007, 0.346, 0.7867], ["Ga", 0.64, 0.832, 0.7275], ["O", 0.5084, 0.009, 0.6487], ["O", 0.1423, 0.0142, 0.8622], ["O", 0.334, 0.9999, 0.92], ["O", 0.1283, 0.1444, 0.915], ["O", 0.2901, 0.3936, 0.7507], ["O", 0.1617, 0.3255, 0.6499], ["Ga", 0.0357, 0.5063, 0.7144], ["O", 0.5187, 0.3064, 0.9144], ["O", 0.0238, 0.8338, 0.9149], ["Ge", 0.854, 0.735, 0.7632], ["Ga", 0.8459, 0.5354, 0.8379], ["Ga", 0.8631, 0.3388, 0.7802], ["O", 0.206, 0.4944, 0.7036], ["O", 0.8576, 0.9933, 0.8128], ["Ge", 0.9784, 0.1513, 0.7928], ["O", 0.9802, 0.6947, 0.8575], ["O", 0.6551, 0.8184, 0.9625], ["O", 0.9098, 0.1865, 0.7607], ["O", 0.3374, 0.1557, 0.9629], ["O", 0.3276, 0.7277, 0.7428], ["Ga", 0.533, 0.2287, 0.8171], ["O", 0.976, 0.4671, 0.6504], ["O", 0.4666, 0.6548, 0.8576], ["O", 0.8191, 0.369, 0.8614], ["O", 0.7877, 0.9896, 0.6991], ["O", 0.3411, 0.6705, 0.6508], ["Ge", 0.9584, 0.9911, 0.6889], ["O", 0.5162, 0.3051, 0.7047], ["Ga", 0.4199, 0.64, 0.8149], ["O", 0.843, 0.8577, 0.8713], ["O", 0.5262, 0.6131, 0.786], ["O", 0.3037, 0.5107, 0.9134], ["O", 0.5232, 0.6412, 0.7131], ["O", 0.6636, 0.1546, 0.6925], ["O", 0.3227, 0.3352, 0.868], ["Ga", 0.976, 0.6557, 0.9379], ["O", 0.5134, 0.5118, 0.9624], ["Ge", 0.0159, 0.7448, 0.6743], ["Ga", 0.8263, 0.3298, 0.9387], ["Ga", 0.3431, 0.5666, 0.7342], ["O", 0.7094, 0.5369, 0.7553], ["O", 0.4962, 0.843, 0.8104], ["O", 0.8512, 0.1811, 0.9625], ["O", 0.0199, 0.0213, 0.9627], ["Ge", 0.6485, 0.9968, 0.6699], ["O", 0.0286, 0.768, 0.7601], ["O", 0.5063, 0.5233, 0.6516], ["Ge", 0.9997, 0.8432, 0.8759], ["Ge", 0.8355, 0.9938, 0.8516], ["O", 0.0923, 0.1452, 0.7054], ["O", 0.4978, 0.1791, 0.8558], ["O", 0.1335, 0.4908, 0.8666], ["Ga", 0.3263, 0.8248, 0.7086], ["O", 0.4891, 0.0049, 0.9632], ["O", 0.8111, 0.1567, 0.6491], ["O", 0.2126, 0.7053, 0.8081], ["O", 0.1471, 0.6633, 0.9188], ["Ga", 0.6373, 0.2654, 0.8826], ["Ge", 0.4926, 0.1533, 0.9384], ["Ga", 0.9732, 0.3413, 0.8508], ["Ge", 0.1377, 0.5047, 0.9052], ["O", 0.6835, 0.9958, 0.8634], ["O", 0.1611, 0.8448, 0.6498], ["O", 0.9362, 0.2993, 0.6996], ["O", 0.6554, 0.8439, 0.65], ["O", 0.5726, 0.5891, 0.9078], ["O", 0.4046, 0.0237, 0.7999], ["O", 0.8141, 0.4924, 0.9187], ["Ga", 0.3284, 0.8273, 0.9362], ["O", 0.8428, 0.4734, 0.699], ["O", 0.029, 0.4885, 0.7552], ["O", 0.349, 0.0018, 0.7034], ["O", 0.7985, 0.6949, 0.801], ["O", 0.6533, 0.3175, 0.9641], ["O", 0.6506, 0.4505, 0.8277], ["Ga", 0.0261, 0.1993, 0.9431], ["O", 0.1496, 0.1694, 0.7933], ["O", 0.9944, 0.171, 0.8632], ["O", 0.159, 0.8305, 0.963], ["O", 0.3549, 0.1654, 0.6523], ["Ga", 0.781, 0.1546, 0.7278], ["O", 0.9906, 0.3338, 0.9172], ["Ge", 0.1612, 0.1756, 0.8765], ["O", 0.3531, 0.8603, 0.861], ["Ga", 0.1652, 0.0015, 0.9383], ["O", 0.736, 0.2854, 0.7469], ["O", 0.8265, 0.6552, 0.9626], ["O", 0.962, 0.8359, 0.6997], ["Ga", 0.4866, 0.6629, 0.6715], ["O", 0.9155, 0.5084, 0.8028], ["Ga", 0.121, 0.3112, 0.6885], ["Ge", 0.4163, 0.5104, 0.8841], ["O", 0.5132, 0.8557, 0.6945], ["O", 0.4702, 0.8055, 0.9142], ["O", 0.6714, 0.3223, 0.6498], ["Ga", 0.0753, 0.6454, 0.7794], ["O", 0.9697, 0.2943, 0.8117], ["O", 0.278, 0.4506, 0.8141], ["O", 0.1182, 0.6963, 0.6991], ["O", 0.1715, 0.339, 0.9647], ["Ga", 0.574, 0.0132, 0.7846], ["Ga", 0.5031, 0.6789, 0.9403], ["Ga", 0.5064, 0.8454, 0.8745], ["O", 0.8609, 0.664, 0.6508], ["Ga", 0.6415, 0.4857, 0.9346], ["O", 0.9782, 0.9932, 0.6502], ["Ga", 0.6829, 0.3991, 0.7253], ["Ge", 0.4585, 0.1533, 0.682], ["O", 0.4623, 0.3293, 0.7904], ["Ge", 0.6278, 0.5283, 0.7934], ["O", 0.9748, 0.4945, 0.9636], ["O", 0.681, 0.196, 0.8015], ["O", 0.8014, 0.8462, 0.7467], ["O", 0.6308, 0.9821, 0.7484], ["O", 0.3447, 0.6852, 0.9631]]}, "definitions": "The barrier for holes is the channel's valence edge less the insulator's, and that for electrons is the insulator's conduction edge less the channel's. By our own rule, the glass's valence edge passes over one filled level for every 20 anions, which in oxides usually puts it 0.2 to 0.7 eV under the highest, and with nitrogen can put it further. Its conduction edge passes over up to as many empty levels that are spread over fewer than ten atoms.", "run_times": ["r²SCAN and HSE06 on the channel's crystal (8 atoms): 8 s on 16 vCPUs (Intel Xeon).", "melt, quench and vibrations of the glass with PET-MAD, 6 runs (116 atoms): 2,116 to 2,447 s each on 4 vCPUs (AMD EPYC).", "r²SCAN relaxation of the glass in the DFT code, 6 runs (116 atoms): 174 to 456 s each on 16 vCPUs (AMD EPYC, Intel Xeon).", "levels of the glass in the DFT code, once with HSE06 and twice with dielectric-dependent PBE0, 6 runs (116 atoms): 401 to 1,393 s each on 16 vCPUs (AMD EPYC).", "melt and quench of the insulator on the channel with PET-MAD, 10 runs (288 atoms): 1,016 to 2,213 s each on 16 vCPUs (AMD EPYC).", "r²SCAN relaxation of the stack in the DFT code, 10 runs (384 atoms): 258 to 813 s each on 16 vCPUs (Intel Xeon)."]}